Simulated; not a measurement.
{"molecule": "Ir(PF3)2", "what": "How bis(trifluorophosphine)iridium ionises, takes up an electron and breaks into ions, in the gas", "formula": "F6IrP2", "ligands": {"PF3": "trifluorophosphine"}, "about": "Each species is calculated as one molecule in vacuum, in its lowest form found. Molecules are chosen to fill series, and some have never been made.", "series": ["The ions of M(PF3)2, in the gas", "The ions of IrL2 (L neutral), in the gas", "The ions of Ir(CO)₂₋ₙ(PF3)ₙ, in the gas", "The ions of Ir(PF3)ₙ, in the gas", "Ions by the loss of PF3 from M(PF3)2, in the gas", "Ions by the loss of L from IrL2 (L neutral), in the gas", "Ions by the loss of PF3 from Ir(PF3)ₙ, in the gas"], "method": {"program": "PySCF 2.15.1, with density fitting. Our own code converges most of its orbitals, by direct minimisation, moves the atoms, and does some of its sums in a faster order.", "structures": "Relaxed in ωB97X-D3(BJ) and def2-TZVP (def2-SVP on C and H past 12 atoms), with core potentials beyond Kr, and with diffuse s and p functions for an anion. Differences of its forces gave the harmonic vibrations. Hirshfeld's charges and spins rest on spherical, spin-restricted Hartree–Fock atoms in their ground configurations, with fractional fillings.", "search": "A neutral's shapes, conformers and spins were searched with the learned potential OrbMol-v2, and then with DFT. Each ion was relaxed in its likely spins, first in def2-SVP, from the neutral's structure, from forms that the potential proposed and, with up to 8 atoms, from stretched and bent ones. It's the lowest form that any start reached, even if its bonds changed. Other isomers weren't searched for, and may lie lower.", "energies": "Differences of single points on those structures, with all electrons and scalar relativity (X2C), in x2c-TZVPPall with diffuse s, p and d functions (on H, x2c-TZVPall with a diffuse s). Each electronic state is the lowest found in ωB97X-D3(BJ), and the other methods start from it. Open shells are unrestricted, and so is a singlet where that was found to lower it. The main method is ωB97M-V, whose VV10 term is added after convergence, and B2GP-PLYP is a double hybrid. Each species has the spin that is lowest in ωB97M-V, unless all three other functionals put another lower. PBE0, and r²SCAN more so, tend to spread a hole or an extra electron too widely, which makes such ions too stable. An anion counts only if it holds its electron, in ωB97M-V and at its own structure, since the energy of one that doesn't depends on the basis.", "shared_terms": "Every method's value includes the same spin–orbit shift, from two-component X2C with Boettger's screening, in a split-valence basis, with 30% exact and 70% non-collinear Slater exchange, whose spin part is scaled where a transition metal's spin would otherwise change. In tests that scaling itself lowered a state by up to 0.14 eV (2% of an ionisation energy), and which states had it isn't recorded. The shift can also miss much of a degenerate level's lowering, which matters most in small radicals of heavy metals. Adiabatic values and thresholds are for 0 K, with the same unscaled zero-point energies. Vertical ones have none. An affinity is positive where the anion lies below the neutral.", "neutrals_whose_search_was_refined_in_PBE0-D3(BJ)_in_dft": ["Ir(PF3)2", "PF3"]}, "checks_against_measurements": ["On 24 measured vertical ionisation energies of transition metals' compounds (d⁰ and d¹⁰ halides and oxides, metallocenes and two carbonyls), ωB97M-V is off by a mean of 0.22 eV (2.3%), which passes the limit of 5% that was set beforehand, as do its trends. It had no case like this one, so this counts as unchecked.", "On 23 measured adiabatic ionisation energies of transition metals' compounds (small oxides, carbonyls, Cp compounds and three monofluorides), ωB97M-V is off by a mean of 0.22 eV (2.9%), which passes the limit of 5% that was set beforehand, as do its trends. It had no case like this one, so this counts as unchecked.", "On 36 measured adiabatic electron affinities of transition metals' compounds (mostly oxides and carbonyls, with only two halides), ωB97M-V is off by a mean of 0.20 eV (9.8%), which passes the limit of 12% that was set beforehand, as do its trends. It had no case like this one, so this counts as unchecked.", "On 14 measured vertical detachment energies (two thirds of them of metal halides' closed-shell anions), ωB97M-V is off by a mean of 0.13 eV (2.7%), but that is too few to judge. It gave no value for 1 more. Its mean signed error is -2.0%, and its largest is 0.22 eV. Its differences between related molecules are 17% off, and 5 of the 5 that are clearly not zero have the right sign. The other methods' mean errors are PBE0-D3(BJ) 11.1% on 14, r²SCAN-D4 15.0% on 14, B2GP-PLYP-D3(BJ) 5.4% on 14, CCSD(T) 1.2% on 14.", "On 16 measured thresholds of dissociative ionisation (of halomethanes, three hydrides and three carbonyls), ωB97M-V is off by a mean of 0.25 eV (2.1%), which passes the limit of 3% that was set beforehand, as do its trends. It had no case like this one, so this counts as unchecked.", "Vertical affinities and the other thresholds have no check of their own."], "check_of_the_search": "120 of these molecules, of up to 25 atoms, were drawn at random and calculated again from other starts, with twice the search. Of 63 main-group ones, 59 kept their ionisation energies and adiabatic affinity within 0.05 eV (about 0.5% of an ionisation energy), and in 1 a value changed by over 0.2 eV or only one search found the ion. Of 57 with a transition metal, 54 kept their ionisation energies and adiabatic affinity within 0.05 eV (about 0.5% of an ionisation energy), and in none a value changed by over 0.2 eV or only one search found the ion.", "check_in_a_second_code": "Psi4 1.11 repeated ωB97M-V's single points for 56 small molecules drawn at random, from its own first guess and with no search for the electronic state. Of 99 adiabatic ionisation energies and affinities, 88 agree within 0.02 eV (about 0.2% of an ionisation energy, or 1% of an affinity), and 9 differ by over 0.1 eV. In 8 of those Psi4's total energies are the higher, as they would be if it stopped in a higher state. The median difference is 0.3 meV. ", "doubts": ["Some of these results are doubtful; see the notes after them."], "ionisation": {"vertical_ionisation_energy": {"eV": {"ωB97M-V": 8.17, "PBE0-D3(BJ)": 8.23, "r²SCAN-D4": 8.18, "B2GP-PLYP-D3(BJ)": 8.35}, "agreement": "They agree on its sign, and span 0.18 eV (2% of ωB97M-V's).", "of_which_eV": {"spin–orbit": -0.01}}, "adiabatic_ionisation_energy": {"eV": {"ωB97M-V": 7.51, "PBE0-D3(BJ)": 7.55, "r²SCAN-D4": 7.54, "B2GP-PLYP-D3(BJ)": 7.56}, "agreement": "They agree on its sign, and span 0.05 eV (1% of ωB97M-V's).", "of_which_eV": {"zero-point": 0.05, "spin–orbit": 0.02}}, "the_ion's_relaxation_from_the_neutral's_structure_in_ωB97M-V_eV": -0.74, "the_orbital_that_is_emptied_in_ωB97M-V": {"percent_on": {"Ir 5d": 46, "P 3s": 19, "P 3p": 18, "F 2p": 8, "beyond the free atoms' filled and partly filled shells": 9}, "rms_radius_Å": 1.8, "without_that_electron_it_is_a": "singlet"}}, "attachment": {"vertical_electron_affinity": {"eV": {"ωB97M-V": 1.93, "PBE0-D3(BJ)": 1.88, "r²SCAN-D4": 1.82, "B2GP-PLYP-D3(BJ)": 2.18}, "agreement": "They agree on its sign, and span 0.36 eV (19% of ωB97M-V's).", "of_which_eV": {"spin–orbit": 0.06}}, "adiabatic_electron_affinity": {"eV": {"ωB97M-V": 2.67, "PBE0-D3(BJ)": 2.7, "r²SCAN-D4": 2.73, "B2GP-PLYP-D3(BJ)": 2.97}, "agreement": "They agree on its sign, and span 0.30 eV (11% of ωB97M-V's).", "of_which_eV": {"zero-point": 0.04, "spin–orbit": -0.01}}, "anion's_vertical_detachment_energy": {"eV": {"ωB97M-V": 3.16, "PBE0-D3(BJ)": 3.28, "r²SCAN-D4": 3.31, "B2GP-PLYP-D3(BJ)": 3.67}, "agreement": "They agree on its sign, and span 0.51 eV (16% of ωB97M-V's).", "of_which_eV": {"spin–orbit": -0.13}}, "the_ion's_relaxation_from_the_neutral's_structure_in_ωB97M-V_eV": -0.76, "the_extra_electron's_orbital_in_the_relaxed_anion_in_ωB97M-V": {"percent_on": {"Ir 5d": 76, "Ir 6s": 13, "P 3p": 4}, "rms_radius_Å": 1.4, "without_that_electron_it_is_a": "doublet"}}, "breaking": {"a_threshold_is": "The least energy that an electron has to bring, for two parts at rest in their lowest forms. An ion can appear later than that, since no barrier or rate of breaking is calculated, and attachment happens only at the molecule's resonances, which aren't calculated either. A negative threshold means that the step gives out energy. To break a bond into neutrals or an ion pair, an electron usually has to excite the molecule first, which can take several eV more than the energy given. Only the breaks that are listed were calculated, and another, such as one within a ligand or the loss of H2 or HX, may need less.", "breaks": [{"parts": [{"species": "Ir(PF3)", "name": "(trifluorophosphine)iridium", "spins": {"Ir(PF3)": "doublet", "Ir(PF3)⁺": "triplet", "Ir(PF3)⁻": "singlet"}, "in_ωB97M-V_eV": {"adiabatic ionisation energy": 8.2, "adiabatic electron affinity": 0.94}}, {"species": "PF3", "name": "phosphorus trifluoride", "spins": {"PF3": "singlet", "PF3⁺": "doublet", "PF3⁻": "doublet"}, "in_ωB97M-V_eV": {"adiabatic ionisation energy": 11.4, "adiabatic electron affinity": -0.36}}], "thresholds": [{"bond dissociation energy at 0 K": "Ir(PF3)2 → Ir(PF3) + PF3", "eV": {"ωB97M-V": 1.35, "PBE0-D3(BJ)": 1.65, "r²SCAN-D4": 1.77, "B2GP-PLYP-D3(BJ)": 1.64}, "agreement": "They agree on its sign, and span 0.42 eV (31% of ωB97M-V's).", "of_which_eV": {"zero-point": -0.07, "spin–orbit": -0.29}}, {"dissociative ionisation": "e⁻ + Ir(PF3)2 → Ir(PF3)⁺ + PF3 + 2 e⁻", "eV": {"ωB97M-V": 9.54, "PBE0-D3(BJ)": 9.87, "r²SCAN-D4": 10.08, "B2GP-PLYP-D3(BJ)": 10.08}, "agreement": "They agree on its sign, and span 0.54 eV (6% of ωB97M-V's).", "of_which_eV": {"zero-point": -0.05, "spin–orbit": -0.32}, "dissociation_energy_of_Ir(PF3)2⁺_into_these_in_ωB97M-V_eV": 2.03}, {"dissociative ionisation": "e⁻ + Ir(PF3)2 → Ir(PF3) + PF3⁺ + 2 e⁻", "eV": {"ωB97M-V": 12.75, "PBE0-D3(BJ)": 12.83, "r²SCAN-D4": 12.8, "B2GP-PLYP-D3(BJ)": 12.89}, "agreement": "They agree on its sign, and span 0.14 eV (1% of ωB97M-V's).", "of_which_eV": {"zero-point": -0.03, "spin–orbit": -0.29}, "dissociation_energy_of_Ir(PF3)2⁺_into_these_in_ωB97M-V_eV": 5.24}, {"dissociative attachment": "e⁻ + Ir(PF3)2 → Ir(PF3)⁻ + PF3", "eV": {"ωB97M-V": 0.41, "PBE0-D3(BJ)": 0.5, "r²SCAN-D4": 0.54, "B2GP-PLYP-D3(BJ)": 0.2}, "agreement": "They agree on its sign, and span 0.34 eV (83% of ωB97M-V's).", "of_which_eV": {"zero-point": -0.08, "spin–orbit": 0.03}, "dissociation_energy_of_Ir(PF3)2⁻_into_these_in_ωB97M-V_eV": 3.08}, {"dissociative attachment": "e⁻ + Ir(PF3)2 → Ir(PF3) + PF3⁻", "eV": {"ωB97M-V": 1.71, "PBE0-D3(BJ)": 1.85, "r²SCAN-D4": 1.94, "B2GP-PLYP-D3(BJ)": 1.98}, "agreement": "They agree on its sign, and span 0.27 eV (16% of ωB97M-V's).", "of_which_eV": {"zero-point": -0.15, "spin–orbit": -0.29}, "dissociation_energy_of_Ir(PF3)2⁻_into_these_in_ωB97M-V_eV": 4.38}, {"ion pair": "e⁻ + Ir(PF3)2 → Ir(PF3)⁺ + PF3⁻ + e⁻", "eV": {"ωB97M-V": 9.91, "PBE0-D3(BJ)": 10.08, "r²SCAN-D4": 10.25, "B2GP-PLYP-D3(BJ)": 10.42}, "agreement": "They agree on its sign, and span 0.51 eV (5% of ωB97M-V's).", "of_which_eV": {"zero-point": -0.13, "spin–orbit": -0.32}}]}], "notes": ["In ωB97M-V the lowest dissociative ionisation here is e⁻ + Ir(PF3)2 → Ir(PF3)⁺ + PF3 + 2 e⁻, at 9.54 eV. It's the lowest in the other methods too.", "In ωB97M-V the lowest dissociative attachment here is e⁻ + Ir(PF3)2 → Ir(PF3)⁻ + PF3, at 0.41 eV. It's the lowest in the other methods too."]}, "structures": [{"species": "Ir(PF3)2", "spin": "doublet", "⟨S²⟩_in_ωB97M-V": 0.76, "in_ωB97X-D3(BJ)": {"parts": [{"part": "Ir", "count": 1, "Hirshfeld_charge_e": -0.07, "Hirshfeld_spin": 0.68}, {"part": "PF3", "count": 2, "distances_Å": {"Ir–P": 2.117}, "Hirshfeld_charge_e": 0.04, "Hirshfeld_spin": 0.17}], "angles_degrees": {"P–Ir–P": [100]}, "zero_point_energy_eV": 0.589, "atoms_Å": "Ir 0.000 0.000 0.000; F -1.431 2.124 1.960; P -0.173 1.226 1.717; F 0.921 2.278 2.104; F -0.206 0.456 3.077; F 0.990 -2.265 1.965; P -0.100 -1.914 0.904; F -1.349 -2.216 1.791; F -0.069 -3.266 0.108"}}, {"species": "Ir(PF3)2⁺", "spin": "singlet", "spins_relaxed": ["singlet", "triplet"], "starts_relaxed": {"by the learned potential": 22, "by DFT": 4}, "in_ωB97X-D3(BJ)": {"parts": [{"part": "Ir", "count": 1, "Hirshfeld_charge_e": 0.26}, {"part": "PF3", "count": 2, "distances_Å": {"Ir–P": 2.115}, "Hirshfeld_charge_e": 0.37}], "angles_degrees": {"P–Ir–P": [90]}, "zero_point_energy_eV": 0.635, "atoms_Å": "Ir 0.000 0.000 0.000; F -0.206 2.550 1.642; P 0.261 1.099 1.788; F 1.682 1.255 2.332; F -0.481 0.622 3.038; F 1.954 -1.753 1.720; P 0.603 -1.761 1.003; F -0.307 -2.307 2.104; F 0.728 -2.952 0.047"}}, {"species": "Ir(PF3)2⁻", "spin": "singlet", "spins_relaxed": ["singlet", "triplet"], "starts_relaxed": {"by the learned potential": 18, "by DFT": 4}, "in_ωB97X-D3(BJ)": {"parts": [{"part": "Ir", "count": 1, "Hirshfeld_charge_e": -0.36}, {"part": "PF3", "count": 2, "distances_Å": {"Ir–P": 2.089}, "Hirshfeld_charge_e": -0.32}], "angles_degrees": {"P–Ir–P": [121]}, "zero_point_energy_eV": 0.547, "atoms_Å": "Ir 0.000 0.000 0.000; F -0.906 1.063 2.982; P 0.274 0.750 1.931; F 1.299 0.222 3.061; F 0.847 2.239 1.989; F -0.880 1.789 -2.616; P 0.294 1.209 -1.678; F 1.316 0.973 -2.906; F 0.881 2.659 -1.358"}}], "notes_on_the_results": {"doubts": ["ωB97M-V lies 0.33 eV outside the other functionals' range for e⁻ + Ir(PF3)2 → Ir(PF3)⁺ + PF3 + 2 e⁻, so the main value is unsure. In smaller compounds of transition metals where it did so, CCSD(T) usually lay towards the others.", "The spin–orbit shift, which is only rough for a transition metal's ions, is 0.32 eV for e⁻ + Ir(PF3)2 → Ir(PF3)⁺ + PF3⁻ + e⁻ (and over 0.3 eV for 1 more threshold).", "The triplet of Ir(PF3)⁻ lies too close to its singlet to be sure of its spin.", "In the reference determinant of B2GP-PLYP-D3(BJ), Ir(PF3)2⁺ at the neutral's structure is a mixture of spins (⟨S²⟩ is 0.20, against 0.00 for a pure singlet), which makes B2GP-PLYP-D3(BJ) less sure."]}, "run_times": ["ωB97X-D3(BJ) relaxations of a neutral species, with its vibrations, and its single points in four functionals and with spin–orbit coupling, and its ions at that structure, its Hartree–Fock orbitals and its dipole in small fields, in PySCF, 2 runs (5 to 9 atoms): 839 to 1,825 s each on 8 vCPUs (AMD EPYC).", "search over the ions' shapes, conformers and spins, with the learned potential OrbMol-v2, 3 runs (4 to 9 atoms): 16 to 40 s each on 4 vCPUs (AMD EPYC, Intel Xeon).", "ωB97X-D3(BJ) relaxations of a cation, with its vibrations, and its single points in four functionals and with spin–orbit coupling, in PySCF, 2 runs (5 to 9 atoms): 427 to 1,002 s each on 8 vCPUs (AMD EPYC).", "ωB97X-D3(BJ) relaxations of an anion, with its vibrations, and its single points in four functionals and with spin–orbit coupling, in PySCF, 2 runs (5 to 9 atoms): 881 to 1,676 s each on 8 vCPUs (AMD EPYC).", "search over shapes, conformers and spins, with the learned potential OrbMol-v2 (5 atoms): 20 s on 4 vCPUs (AMD EPYC).", "ωB97X-D3(BJ) relaxations of a neutral species, with its vibrations, and its single points in four functionals and with spin–orbit coupling, and its ions at that structure, its Hartree–Fock orbitals and its dipole in small fields, in PySCF (4 atoms): 63 s on 4 vCPUs (AMD EPYC).", "ωB97X-D3(BJ) relaxations of a cation, with its vibrations, and its single points in four functionals and with spin–orbit coupling, in PySCF (4 atoms): 135 s on 4 vCPUs (AMD EPYC).", "ωB97X-D3(BJ) relaxations of an anion, with its vibrations, and its single points in four functionals and with spin–orbit coupling, in PySCF (4 atoms): 226 s on 4 vCPUs (AMD EPYC).", "a repeat of two charges' ωB97M-V single points, for the orbital between them, in PySCF (9 atoms): 131 s on 8 vCPUs (AMD EPYC)."]}